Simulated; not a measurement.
{"material": "amorphous As₅₀S₅₀", "family": "infrared chalcogenide glasses", "design": {"base": "As", "second": "S", "second_percent": 50, "third": null, "third_percent": 0, "fourth": null, "fourth_percent": 0}, "nominal_atomic_percent": {"As": 50.0, "S": 50.0}, "method": "One cell of this glass, which learned potentials quenched from the melt and DFT then relaxed. One cell's values scatter about the glass's. The melts were cooled under a load, which was chosen to bring six trial glasses near their measured densities. So fast a quench leaves more disorder than a real glass has, and the composition may really crystallise or unmix. VASP then calculated the cells in r²SCAN+rVV10 at one k-point, without spin. A cell counts as relaxed if no force is over 0.15 eV/Å. A learned potential proposes how the ions follow a strain or a field, and directions in which it slides are pinned. That can leave one cell's modulus a fifth too high. The moduli are Voigt's averages, an upper bound. Neighbours are counted within 0.4 Å of the sum of their covalent radii but not across four-membered rings, and their means are over the atoms. The mean bond length averages each kind of bond's median. The formation energy is from the elements' crystals and molecules, whose runs had their own cutoff and k-meshes, with no correction. The electrons' responses are plain r²SCAN's. The spectrum is of independent electrons on a finer mesh, with the empty bands raised by HSE06's shift. Tauc's line is fitted where α is 100,000 to 400,000 per cm. The index is at 1550 nm, from that spectrum alone. The index leaves out the defects' absorption, below the Tauc gap or under 0.25 eV in r²SCAN. A nearly gapless cell's index can be a fifth from the others'.", "check_against_measurements": {"summary": "Against measurements on chalcogenide films and glasses, this method's mean error, and its root-mean-square error in a change, were: density 3% low and 4% (32 cases, and 1 with no value); Young's modulus 14% low and 20% (32 cases); index 7% high and 11% (18 cases); dielectric constant κ 4% high and 24% (8 cases, and 2 with no value); Tauc gap 22% low and 29% (27 cases). Over amorphous materials of all sorts, they were 1% high and 2% for 50 bond lengths, and 1% high and 13% for 53 coordination numbers. Between like materials the Tauc gap did no better than predicting no change. There were too few cases to judge dielectric constant κ. No formation energy or thermal conductivity was compared.", "properties": {"density": {"bar": "met", "least_change_taken_as_resolved": "10%"}, "Young's modulus": {"bar": "missed, with an error in a change of 20%, against a bar of 13% and 44% for predicting no change", "least_change_taken_as_resolved": "22%"}, "refractive index": {"bar": "missed, with an error in a change of 11%, against a bar of 3.5% and 22% for predicting no change", "least_change_taken_as_resolved": "13%"}, "mean bond length": {"bar": "missed, with an error in a change of 2.7% among films, against a bar of 2% and 22% for predicting no change", "least_change_taken_as_resolved": "4%"}, "mean coordination number": {"bar": "missed, with an error in a change of 13% (15% among films), against a bar of 10% and 69% for predicting no change", "least_change_taken_as_resolved": "17%"}}, "failed": {"Tauc gap, between like materials": "an error in a change of 29%, against a bar of 9% and 24% for predicting no change"}}, "atoms_in_the_cell": {"As": 50, "S": 50}, "density_g_per_cm3": 3.404, "youngs_modulus_gpa": 17.79, "mean_coordination": 2.5, "mean_bond_length_angstrom": 2.322, "formation_energy_ev_per_atom": -0.053, "bulk_modulus_gpa": 15.567, "shear_modulus_gpa": 6.792, "failures": [], "structure_from_the_learned_potential": {"cubic_cell_side_angstrom": 13.745, "positions_angstrom": {"As": [[7.692, 0.82, 5.911], [4.085, 0.542, 4.827], [3.725, 3.45, 0.166], [9.287, 6.992, 8.598], [12.719, 6.683, 1.341], [5.529, 1.936, 6.353], [13.075, 12.586, 10.823], [12.717, 10.289, 5.148], [4.816, 10.98, 1.77], [12.485, 1.754, 5.895], [8.101, 1.204, 3.452], [7.776, 11.998, 6.27], [4.737, 7.016, 7.953], [7.647, 8.811, 0.579], [1.5, 1.612, 12.207], [12.963, 4.817, 4.293], [2.786, 11.944, 9.152], [5.421, 4.757, 8.785], [4.061, 3.458, 2.671], [5.716, 0.214, 13.297], [6.596, 7.111, 5.274], [1.312, 13.428, 0.028], [6.242, 11.334, 11.435], [1.715, 11.63, 3.032], [1.737, 2.81, 3.082], [6.793, 2.029, 11.969], [7.117, 7.718, 11.322], [5.254, 0.721, 8.506], [11.691, 8.152, 4.279], [0.702, 11.687, 7.744], [12.502, 6.556, 8.555], [9.095, 1.07, 11.918], [3.214, 10.923, 4.996], [8.469, 11.365, 3.978], [3.088, 5.821, 11.675], [12.444, 8.377, 12.564], [8.894, 6.317, 2.789], [13.654, 2.572, 9.392], [12.356, 0.809, 8.198], [9.06, 4.025, 0.041], [0.632, 9.349, 6.799], [12.219, 11.609, 0.328], [11.649, 6.143, 11.781], [9.049, 10.751, 9.392], [3.498, 2.202, 9.593], [9.923, 1.0, 8.765], [2.247, 8.626, 9.862], [10.693, 12.33, 3.375], [2.184, 2.077, 5.425], [9.697, 5.777, 5.129]], "S": [[2.668, 10.375, 1.418], [7.466, 12.364, 9.795], [9.991, 1.947, 0.017], [10.299, 0.777, 3.556], [7.756, 5.308, 6.09], [7.262, 12.936, 2.943], [7.666, 9.118, 8.845], [13.19, 10.807, 9.418], [1.013, 11.82, 12.207], [8.478, 6.119, 10.542], [7.243, 6.767, 13.507], [1.633, 1.16, 8.827], [9.929, 7.974, 5.703], [12.955, 13.722, 0.792], [9.112, 2.198, 6.95], [4.583, 6.24, 5.806], [3.881, 9.967, 9.054], [6.636, 6.456, 3.11], [10.146, 11.918, 1.223], [11.276, 11.862, 11.988], [1.306, 4.986, 3.448], [4.582, 13.006, 11.578], [8.447, 9.416, 12.23], [5.006, 10.102, 3.918], [12.161, 5.012, 13.674], [3.742, 5.691, 0.109], [9.703, 11.574, 7.279], [4.74, 1.315, 2.796], [3.474, 3.835, 8.057], [11.188, 8.262, 0.725], [9.281, 4.146, 2.304], [0.499, 7.677, 0.003], [0.576, 0.505, 5.284], [9.83, 2.592, 10.342], [10.831, 5.09, 8.379], [13.446, 3.773, 6.281], [3.46, 8.044, 11.69], [7.236, 12.272, 13.261], [1.465, 3.264, 13.724], [2.569, 6.821, 8.514], [5.379, 9.186, 0.53], [13.244, 6.843, 5.246], [0.063, 10.095, 3.192], [13.134, 1.958, 11.539], [11.089, 8.202, 9.334], [6.896, 3.261, 0.099], [13.524, 5.956, 10.538], [5.162, 5.057, 10.999], [2.373, 8.909, 5.484], [4.076, 12.806, 7.522]]}}, "structure_relaxed_by_dft": {"cubic_cell_side_angstrom": 13.768, "positions_angstrom": {"As": [[7.694, 0.872, 5.952], [4.163, 0.502, 4.788], [3.776, 3.462, 0.156], [9.442, 6.899, 8.585], [13.125, 7.44, 1.093], [5.516, 1.969, 6.353], [13.277, 12.524, 10.923], [12.588, 10.19, 5.185], [4.688, 10.996, 1.814], [12.62, 1.501, 5.909], [8.002, 1.278, 3.486], [7.836, 12.084, 6.34], [4.732, 7.061, 7.964], [7.616, 8.87, 0.612], [1.513, 1.562, 12.227], [12.892, 4.64, 4.336], [2.663, 11.996, 9.112], [5.428, 4.803, 8.834], [3.971, 3.441, 2.681], [5.648, 0.233, 13.167], [6.486, 7.001, 5.198], [1.367, 13.487, 0.133], [6.329, 11.364, 11.384], [1.648, 11.703, 3.061], [1.678, 2.651, 3.034], [6.867, 2.051, 11.938], [7.303, 7.821, 11.296], [5.246, 0.738, 8.517], [11.693, 8.032, 4.257], [0.578, 11.595, 7.717], [12.682, 6.285, 8.604], [9.193, 1.041, 11.922], [3.065, 10.95, 5.089], [8.477, 11.488, 4.019], [3.261, 5.897, 11.72], [11.647, 8.304, 12.281], [8.741, 6.313, 2.716], [13.622, 2.516, 9.428], [12.376, 0.695, 8.259], [9.05, 3.965, 0.011], [0.526, 9.231, 6.795], [12.279, 11.661, 0.405], [11.719, 5.743, 12.053], [9.212, 10.839, 9.399], [3.488, 2.196, 9.68], [9.934, 1.012, 8.758], [2.339, 8.693, 9.985], [10.685, 12.491, 3.436], [2.257, 2.033, 5.392], [9.607, 5.754, 5.046]], "S": [[2.568, 10.304, 1.537], [7.595, 12.433, 9.791], [10.095, 1.935, 13.745], [10.212, 0.931, 3.5], [7.708, 5.259, 6.061], [7.221, 13.009, 2.964], [7.903, 9.168, 8.862], [13.248, 10.715, 9.536], [1.091, 11.775, 12.44], [8.849, 6.302, 10.727], [7.248, 6.857, 13.49], [1.631, 1.182, 8.843], [9.849, 7.964, 5.589], [13.033, 13.763, 0.931], [9.135, 2.248, 6.99], [4.481, 6.196, 5.865], [3.87, 10.067, 9.047], [6.481, 6.243, 3.067], [10.188, 12.008, 1.285], [11.394, 11.968, 12.067], [1.176, 4.826, 3.412], [4.606, 12.965, 11.446], [8.465, 9.567, 12.322], [4.924, 10.284, 4.048], [12.681, 5.349, 0.261], [3.801, 5.718, 0.155], [9.815, 11.696, 7.241], [4.763, 1.315, 2.767], [3.423, 3.924, 8.253], [11.052, 8.33, 0.722], [9.308, 4.178, 2.256], [0.056, 8.427, 12.966], [0.787, 0.315, 5.445], [9.938, 2.587, 10.353], [10.874, 4.986, 8.34], [13.455, 3.56, 6.3], [3.706, 8.103, 11.699], [7.192, 12.326, 13.267], [1.537, 3.287, 13.664], [2.574, 6.93, 8.568], [5.336, 9.181, 0.634], [13.135, 6.663, 5.349], [13.676, 10.227, 3.192], [13.147, 1.924, 11.612], [11.329, 8.119, 8.971], [6.952, 3.104, 0.166], [13.536, 5.834, 10.66], [5.329, 5.1, 11.057], [2.234, 8.882, 5.416], [4.011, 12.888, 7.532]]}}, "run_times": ["melt and quench on a learned NEP in LAMMPS, and an anneal on PET-MAD-S 1.6, 6 runs (100 atoms): 1,675 to 1,736 s each on 4 vCPUs (AMD EPYC).", "r²SCAN+rVV10 relaxation in VASP, 6 runs (100 atoms): 308 to 1,098 s each on 16 vCPUs (AMD EPYC, Intel Xeon).", "r²SCAN response to a field in VASP, 3 runs (100 atoms): 1,022 to 1,835 s each on 16 vCPUs (AMD EPYC, Intel Xeon).", "r²SCAN+rVV10 force constants in VASP, 3 runs (100 atoms): 373 to 433 s each on 16 vCPUs (AMD EPYC).", "r²SCAN+rVV10 elastic constants in VASP, 6 runs (100 atoms): 859 to 1,997 s each on 16 vCPUs (AMD EPYC, Intel Xeon).", "HSE06 levels in VASP, 4 runs (100 atoms): 149 to 229 s each on 16 vCPUs (AMD EPYC).", "r²SCAN optical spectrum in VASP, 4 runs (100 atoms): 409 to 986 s each on 16 vCPUs (AMD EPYC, Intel Xeon).", "r²SCAN response to a field in VASP, with no result: 3,885 s on 16 vCPUs (Intel Xeon)."]}